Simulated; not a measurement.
{"formula": "C8H6F8N4O8", "space_group": "P2_1/c", "property": "spin–orbit splittings at the band edges", "method": {"name": "r²SCAN with spin–orbit coupling", "program": "dft", "known_error": "In our tests on 11 semiconductors with no atom heavier than tellurium, r²SCAN's split-off energies were typically 5% under the measured ones (in Carrier and Wei, arXiv:cond-mat/0403409), while its gaps are usually too narrow, and its spin splittings have had only one test against measurement (Sakano et al., arXiv:1205.3005)."}, "notes": ["The bands, and so the gap, were made self-consistent with spin–orbit coupling, with no atom moved.", "The crystal has an inversion, which with time reversal keeps every level twofold, so no band's spins are split.", "Coordinates of k are in the reciprocal axes of the conventional cell.", "The remaining notes are on the crystal's structure and ground state.", "In a crystal of molecules, the gap in r²SCAN+rVV10 was typically 35 to 45% narrower than by G₀W₀ in our tests."], "structure": {"cell": {"a": 4.889, "b": 19.504, "c": 7.223, "beta": 101.76}, "sites": [["C", "4e", -0.0009, 0.1062, 0.1576], ["C", "4e", 0.0646, 0.0222, 0.4306], ["C", "4e", 0.1202, 0.6523, 0.646], ["C", "4e", 0.1451, 0.5557, 0.2349], ["H", "4e", 0.0846, 0.149, 0.2487], ["H", "4e", 0.1653, 0.0808, 0.1034], ["H", "4e", 0.4507, 0.1705, 0.7497], ["O", "4e", 0.1204, 0.1526, 0.8401], ["O", "4e", 0.1104, 0.7166, 0.9809], ["O", "4e", 0.2147, 0.63, 0.4942], ["O", "4e", 0.4352, 0.2187, 0.4557], ["N", "4e", 0.3386, 0.7047, 0.9455], ["N", "4e", 0.3528, 0.6713, 0.7795], ["F", "4e", 0.2169, 0.0724, 0.5304], ["F", "4e", 0.2353, 0.5178, 0.8507], ["F", "4e", 0.2685, 0.5052, 0.3515], ["F", "4e", 0.3503, 0.5878, 0.1663]], "relaxed_in": "r²SCAN+rVV10", "starting_structure": "a measured one from the Crystallography Open Database"}, "values": {"r²SCAN_gap_without_the_coupling_eV": 4.22, "r²SCAN_gap_with_the_coupling_eV": 4.22, "valence_top_at": "Γ", "conduction_bottom_at": "near k = (0.21, 0, 0.29)", "valence_spin_splitting_meV": 0, "valence_spin_splitting_coefficient_α_eV_Å": 0, "conduction_spin_splitting_meV": 0, "conduction_spin_splitting_coefficient_α_eV_Å": 0}, "ground_state": {"method": "r²SCAN+rVV10", "program": "dft", "energy_above_hull_meV_per_atom": 409, "magnetic_order": "none"}, "notes_on_the_results": {"notes": ["Without the coupling, neither edge is a threefold level that lies clear of the other bands, so no split-off energy is given.", "The remaining notes are on the crystal's structure and ground state.", "Its volume ends 8% smaller than in the measured structure from which it began. The calculation leaves out thermal and zero-point expansion."]}, "run_times": {"this_property": ["r²SCAN single point, 2 runs (68 atoms): 10 s (18 k-points) and 29 s (72 k-points) on 16 vCPUs (Intel Xeon).", "r²SCAN single point with band energies, 3 runs (68 atoms, 18 k-points): from 27 s (bands at 17 k-points) to 41 s (bands at 51 k-points) on 16 vCPUs (Intel Xeon), summing to 1.8 min.", "r²SCAN+SOC single point with band energies (68 atoms, 18 k-points, with a search for the band edges over many further k-points): 62 s on 16 vCPUs (Intel Xeon).", "Together these used 55 vCPU-minutes."]}}